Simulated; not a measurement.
{"formula": "Sc4PdAg3", "space_group": "P4/mmm", "property": "surface energy and work function", "of": {"face": "(1 0 0)", "terminations": ["PdAg3, with 4 Sc at 1.69 Å beneath it as cut", "4 Sc, with PdAg3 at 1.69 Å beneath it as cut"]}, "method": {"name": "r²SCAN on a slab", "program": "dft", "known_error": "In our r²SCAN tests, work functions were 0.2 eV too low on average and up to 0.7 (37 faces of 16 crystals), and five elements' mean surface energies within 21% of measurement; compounds' are untested."}, "notes": ["The surface stress is rough: in our test on one face of a metal, it went from 0.8 to 1.9 N/m with the mesh and the thickness.", "The slab's two sides differ, so its energy and stress are their means, and any pair of numbers is in the order of the terminations.", "The slab is bare and stoichiometric. A learned potential (PET-OMat) chose its cut and starting positions, from which r²SCAN relaxed it, with its middle held. A reconstruction may have been missed, and no other thickness was tried."], "structure": {"cell": {"a": 3.371, "c": 13.652}, "sites": [["Sc", "2g", 0, 0, 0.1168], ["Sc", "2g", 0, 0, 0.3724], ["Pd", "1c", 0.5, 0.5, 0], ["Ag", "1d", 0.5, 0.5, 0.5], ["Ag", "2h", 0.5, 0.5, 0.246]], "relaxed_in": "r²SCAN", "starting_structure": "a calculated one from the Alexandria database", "slab": {"atoms": 32, "thickness_A": 13.5, "surface_cell": {"a": 3.37, "b": 13.65, "gamma": 90.0}}}, "values": {"mean_surface_energy_J_per_m2": 1.46, "work_function_eV": [4.12, 3.36], "mean_tensile_surface_stress_averaged_over_directions_N_per_m": 1.2, "outer_atoms_move_out_from_slab_middle_A": [{"Pd": -0.3, "Ag": 0.0}, {"Sc": -0.09}]}, "ground_state": {"method": "r²SCAN", "program": "dft", "energy_above_hull_meV_per_atom": 3, "magnetic_order": "none"}, "notes_on_the_results": {"notes": ["The cut breaks 26.1 Sc–Ag (2.94 to 2.96 Å), 8.7 Sc–Pd (2.87 Å), 8.7 Sc–Sc (3.37 Å), 6.5 Ag–Ag (3.37 Å) and 2.2 Pd–Pd (3.37 Å) bonds per nm², for the two new faces together.", "Another cut of this face gives 1.45 J/m², as the mean of its two sides.", "Another cut of this face gives 1.57 J/m²."]}, "run_times": {"this_property": ["The learned potential PET-OMat, first guess at the structure, which DFT may not use (8 atoms): 9 s on 4 vCPUs (AMD EPYC).", "The learned potential PET-OMat, screening and relaxations of candidate slabs, 3 runs (at most 112 atoms): from 24 s (1 face) to 2.8 min (15 faces) on 16 vCPUs (Intel Xeon), summing to 4.0 min.", "r²SCAN relaxation in a fixed cell, 4 runs (cell with vacuum): from 27 s (40 atoms, 24 k-points, 4 steps) to 2.2 min (32 atoms, 33 k-points, 4 steps) on 16 vCPUs, summing to 5.4 min.", "r²SCAN relaxation in a fixed cell (8 atoms, 121 k-points, cell with vacuum, 5 steps): 58 s on 4 vCPUs (Intel Xeon).", "r²SCAN single point, 4 runs (cell with vacuum): from 74 s to 3.6 min (both of those: 32 atoms, 68 k-points) on 16 vCPUs (Intel Xeon), summing to 8.8 min.", "r²SCAN single point, 4 runs (8 atoms): from 39 s (1,445 k-points) to 1.7 min (1,344 k-points) on 4 vCPUs (Intel Xeon), summing to 4.0 min.", "Together these used 5.2 vCPU-hours.", "These runs were for 5 cuts of its faces together."]}}